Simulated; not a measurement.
{"formula": "CaMg2Co9", "space_group": "R-3m", "property": "magnetocrystalline anisotropy and orbital moments", "method": {"name": "r²SCAN with spin–orbit coupling, in the projected form, by second variation, summed by tetrahedra, without the spins' canting", "program": "dft", "known_error": "On 20 ferromagnetic metals in our tests, given their measured structures and orders, it had the measured easy direction for 16 and the anisotropy constant within a factor of two for 10, but another order can reverse its sign. r²SCAN has no unique form for spins that can tilt. On 60 random magnets with small cells, in the DFT code but with smearing, older PAW data and coarser k-meshes, the spin–orbit part in its multicollinear form, which we trust less, differed from the projected form's by a median of 21%, and had the other sign for 6."}, "notes": ["The anisotropy field is 2K/M, the magnetic hardness is √(K/μ₀M²), and the bound on the energy product is for a coercivity as large as that field.", "The anisotropy is for 0 K, and includes the dipolar energy. We haven't tested the orbital moments against measurements.", "An element's sites are numbered as they come in the structure.", "The remaining notes are on the crystal's structure and ground state.", "r²SCAN puts the magnetic metals Cr, Fe and Co too low in energy beside many of their compounds, so one that has been made can seem unstable, most of all where that element is among its competing phases.", "r²SCAN can give a metal moments that are too large, or that the real one lacks, and can choose the wrong order."], "structure": {"cell": {"a": 4.923, "c": 23.245}, "sites": [["Ca", "3a", 0, 0, 0], ["Mg", "6c", 0, 0, 0.1448], ["Co", "3b", 0, 0, 0.5], ["Co", "6c", 0, 0, 0.3343], ["Co", "18h", 0.165, 0.835, 0.2492]], "relaxed_in": "r²SCAN", "starting_structure": "a guess, made by putting other elements into another crystal's structure, and relaxing or resizing it with learned potentials"}, "values": {"anisotropy_constant_MJ_per_m3": 2.49, "anisotropy_energy_meV_per_magnetic_atom": 0.28, "easy_axis": "c", "direction_is_clear_of_the_k_point_error": true, "anisotropy_field_T": 5.9, "magnetic_hardness_parameter": 1.67, "bound_on_the_energy_product_kJ_per_m3": 224, "spin_magnetisation_T": 1.06, "orbital_moments_μB": {"spins along c": {"Ca": -0.007, "Co1": 0.076, "Co2": 0.117, "Co3": 0.096}, "spins along a": {"Ca": -0.003, "Co1": 0.069, "Co2": 0.074, "Co3": 0.086}}}, "ground_state": {"method": "r²SCAN", "program": "dft", "energy_above_hull_meV_per_atom": 86, "magnetic_order": "ferromagnetic"}, "notes_on_the_results": {"notes": ["Spin–orbit coupling is added to the collinear state by second variation. In r²SCAN the spin moments within atomic spheres are Ca −0.13, Mg −0.11, Co1 1.82, Co2 1.95, Co3 1.84 μB.", "The easy axis is c. Spins at right angles to it, along a, cost 0.281 meV per magnetic atom more, so K = 2.49 MJ/m³, to within about 0.03 from the k-points and how they are summed.", "In meV per magnetic atom, the energy along a less that along c is made of +0.264 from spin–orbit coupling in second variation with smearing, +0.008 from removing the smearing and +0.009 from the dipolar fields between the atoms (without a sample's shape). Half the change in each element's spin–orbit energy is Ca +0.002, Mg +0.000, Co +0.258. That splits what two elements cause together equally between them, and would add up to the first part if second order were exact.", "Orbital moments are means over a site's atoms, projected on orthogonalised (Löwdin) atomic orbitals, in second variation, and positive where parallel to the atom's spin.", "The dipolar part is summed over the spin density of the run without spin–orbit coupling. It leaves out each atom's field on itself, taking an atom to be all the points that lie nearest to it. With touching spheres as the atoms, it would be +0.010 meV per magnetic atom, in place of +0.009.", "In its projected form, r²SCAN sees the spin density only along the direction that is being tested, so a tilt of the spins away from that direction has no exchange field. Symmetry lets the spins cant when they lie along some of these directions. The projected form leaves out the energy of that canting, which can exceed the whole anisotropy, and reverse its sign.", "The finest k-mesh has 2,048 points. The directions' energies are summed on it by tetrahedra, which have no smearing but converge more slowly with the k-mesh. The density, the spin and orbital moments and the elements' shares have a Gaussian smearing of 0.1 eV. The PAW data and the cutoff, of 561 eV, are the defaults of the DFT code."]}, "run_times": {"this_property": ["r²SCAN single point (12 atoms, 256 k-points, spin-polarised): 44 s on 4 vCPUs (Intel Xeon).", "NumPy and SciPy, dipolar sum over the spin density: 9 s on 4 vCPUs (Intel Xeon).", "r²SCAN single point with force-theorem magnetic anisotropy, continued from the converged state (12 atoms, 256 k-points, 2,048-point k-mesh for the non-self-consistent bands, spin-polarised): 9.0 min on 4 vCPUs (Intel Xeon).", "Together these used 40 vCPU-minutes."]}}